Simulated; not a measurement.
{"formula": "Ti2Pd2GaSb", "space_group": "I-42d", "property": "electronic permittivity and Born charges", "method": {"name": "HSE06 perturbation theory, with the ions held, on the structure from r²SCAN", "program": "dft", "known_error": "In our tests of HSE06 on 19 crystals without moments, the electronic permittivity was typically 2% from the measured one, and at worst 35% too low."}, "notes": ["The structure's stability wasn't tested in HSE06.", "The values leave out spin–orbit coupling.", "The remaining notes are on the crystal's structure and ground state.", "In an intermetallic compound, boride, carbide or silicide of a transition metal, the gap in r²SCAN can be too wide as well as too narrow."], "caution": "Some of these results are doubtful; see the notes after them.", "values": {"electronic_permittivity": null, "refractive_index": null, "principal_refractive_indices": null, "birefringence": null, "reflectance_below_the_gap": null, "electronic_polarisability_Å3_per_formula_unit": null, "electronic_permittivity_tensor": null, "born_charges_e": null}, "structure": {"cell": {"a": 6.068, "c": 12.092}, "sites": [["Ti", "8c", 0, 0, 0.2438], ["Pd", "8d", 0.242, 0.25, 0.125], ["Ga", "4a", 0, 0, 0], ["Sb", "4b", 0, 0, 0.5]], "relaxed_in": "r²SCAN", "starting_structure": "a calculated one from the Open Quantum Materials Database"}, "ground_state": {"method": "r²SCAN", "program": "dft", "energy_above_hull_meV_per_atom": 8, "magnetic_order": "none"}, "notes_on_the_results": {"notes": ["Those differ slightly, which adds to the error of any difference between the runs, and can by itself fail a check.", "The numbers that follow are only as calculated, and are too unsure to count as results. The response to a field didn't converge with the k-points of our usual mesh, and no finer one was run.", "Electronic permittivity ε∞, with the ions held: 19.60 in the plane of a and b and 19.51 along c, with a mean of 19.57. Well below the gap and above the vibrations, the mean gives a refractive index of 4.424, and the birefringence is 0.010, with the lower index for a field along c.", "Born charges in e, as means over directions: Ti +2.94 (principal values +2.40, +2.94 and +3.47), Pd −3.85 (principal values −4.21, −3.89 and −3.46), Ga +0.96, Sb +0.87.", "Where the gap without exact exchange is narrow or closed, as it is here, HSE06's electronic permittivity can be far off."]}, "run_times": {"this_property": ["HSE06 single point (12 atoms, 36 k-points): 14 s on 16 vCPUs (AMD EPYC).", "HSE06 DFPT permittivity and Born charges with their ground state (12 atoms, 36 k-points): 43 min on 16 vCPUs (Intel Xeon).", "r²SCAN DFPT permittivity and Born charges with their ground state (12 atoms, 36 k-points): 12 min on 4 vCPUs (Intel Xeon).", "r²SCAN DFPT permittivity and Born charges with their ground state (12 atoms, 200 k-points, further k-points of its own for the field's response): 70 s on 16 vCPUs (Intel Xeon).", "Together these used 13 vCPU-hours."]}}